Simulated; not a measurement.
{"formula": "Y3Zn3Sn2", "space_group": "Cmcm", "property": "relaxed structure and formation energy", "method": {"name": "r²SCAN", "program": "dft", "known_error": "On alloys and other crystals with few anions or none in our tests, it missed measured formation enthalpies by 0.05 eV per atom and volumes by 1.5% on average. Its competing phases and elements may have used any of our builds. Put on one zero, their energies agreed within 0.13 meV per atom in nine of ten, but about one magnetic run in fifty ended in another state."}, "notes": ["The values with spin–orbit coupling rest on a further run, with no atom moved and the spins started along c. All the others leave it out.", "The hull is built from a list of measured and predicted phases of these elements, in the same method. Most of those were relaxed by a learned potential and then loosely by DFT, which in a few left the potential's cell as it was.", "In our tests the cohesive energies of 22 transition metals missed by 0.4 eV per atom on average, and a compound carries its elements' errors in proportion.", "The states at the Fermi level are averaged over about 0.1 eV.", "A label such as Y1 counts that element's sites, in the structure's order.", "The formation energy is relative to hcp Y (ferromagnetic in r²SCAN, unlike the real metal; the moments lower that metal by about 40 meV per Y atom), hcp Zn and grey Sn.", "Our list of phases has no other structure of this formula, so none was compared.", "r²SCAN puts grey tin, the reference for Sn, about 0.1 eV per atom too far below white tin, the metal (against the real difference in Mehl et al., arXiv:2010.07168). So a metal's formation energy can be about 0.1 eV too high for each Sn atom, as our fit to measured intermetallics also finds, with a wide scatter. That changes its energy above the hull only where elemental Sn is a competing phase."], "caution": "Some of these results are doubtful; see the notes after them.", "values": {"formation_energy_eV_per_atom": -0.579, "energy_above_hull_meV_per_atom": 77, "cohesive_energy_eV_per_atom": 3.49, "band_gap_eV": 0.0, "states_at_fermi_level_per_eV_per_atom": 0.43, "unenhanced_sommerfeld_coefficient_mJ_per_K2_per_mol_of_atoms": 1.01, "density_g_per_cm3": 6.37, "volume_Å3_per_atom": 22.83, "magnetic_order": "ferromagnetic", "kind_of_order_is_decided_in_this_method": false, "net_moment_μB_per_formula_unit": 1.42, "formation_energy_with_spin_orbit_eV_per_atom": -0.58, "band_gap_with_spin_orbit_eV": 0.0, "states_at_fermi_level_with_spin_orbit_per_eV_per_atom": 0.43, "dimensions_of_bonding": 3, "is_polar": false, "nearest_neighbours_Å": {"Zn–Zn": 2.53, "Zn–Sn": 2.7, "Y–Zn": 3.02}, "neighbours": {"Y1": "5 Zn (1 at 3.02, 2 at 3.29 and 2 at 3.32 Å), 4 Sn at 3.19 Å and 6 Y (2 at 3.75 and 4 at 3.85 Å)", "Y2": "6 Zn (2 at 3.08, 2 at 3.12 and 2 at 3.21 Å), 4 Sn (1 at 3.18, 2 at 3.21 and 1 at 3.59 Å) and 4 Y (1 at 3.75, 1 at 3.81 and 2 at 3.85 Å) [1 more Zn at 3.69 Å]", "Zn1": "2 Sn at 2.78 Å and 7 Y (1 at 3.02, 4 at 3.08 and 2 at 3.32 Å)", "Zn2": "1 Zn at 2.53 Å, 3 Sn (2 at 2.70 and 1 at 2.93 Å) and 5 Y (2 at 3.12, 2 at 3.21 and 1 at 3.29 Å)", "Sn": "4 Zn (2 at 2.70, 1 at 2.78 and 1 at 2.93 Å) and 6 Y at 3.18 to 3.59 Å"}, "shortest_distances_of_other_pairs_Å": {"Sn–Sn": 3.96}, "lowest_mixture_of_other_formulas": [{"formula": "Y2Zn5Sn", "space_group": "Cmcm", "share_of_atoms": 0.571, "formation_energy_eV_per_atom": -0.502, "structure_is_by_analogy": true}, {"formula": "Y5Sn4", "space_group": "Pnma", "share_of_atoms": 0.402, "formation_energy_eV_per_atom": -0.891, "structure_is_from": "the Materials Project"}, {"formula": "YZn2", "space_group": "Imma", "share_of_atoms": 0.027, "formation_energy_eV_per_atom": -0.453, "structure_is_by_analogy": true}], "energy_above_that_mixture_meV_per_atom": 77}, "structure": {"cell": {"a": 4.386, "b": 11.027, "c": 15.106}, "sites": [["Y", "4c", 0, 0.1388, 0.25], ["Y", "8f", 0, 0.4217, 0.1125], ["Zn", "4c", 0, 0.8654, 0.25], ["Zn", "8f", 0, 0.1052, 0.0335], ["Sn", "8f", 0, 0.2905, 0.6051]], "relaxed_in": "r²SCAN", "before_relaxation": {"source": "a guess, made by putting other elements into a known structure and scaling its cell", "space_group": "Cmcm", "cell": {"a": 4.202, "b": 11.531, "c": 15.809}, "sites": [["Y", "4c", 0, 0.0596, 0.25], ["Y", "8f", 0, 0.3526, 0.0911], ["Zn", "4c", 0, 0.7802, 0.25], ["Zn", "8f", 0, 0.0774, 0.053], ["Sn", "8f", 0, 0.3502, 0.6163]]}}, "notes_on_the_results": {"notes": ["DFT reaches this structure both by itself and after a learned potential has taken the relaxation's first steps. No distortion of lower symmetry was looked for, except any that an order of spins or orbitals brings, so the crystal may be unstable against one.", "The crystal's relaxation moved far from the starting structure.", "The magnetic order is undecided, since the lowest states are too close to rank with confidence. DFT often gives a metal weak moments that the real one lacks, so this one's may not be real."]}, "run_times": {"relaxation_and_ground_state": ["The learned potential PET-MAD, first guess at the structure, which DFT may not use (16 atoms): 14 s on 4 vCPUs (AMD EPYC).", "r²SCAN single point, 3 runs (16 atoms): from 14 s (96 k-points, light settings) to 96 s (24 k-points, spin-polarised) on 4 vCPUs, summing to 3.3 min.", "r²SCAN single point, 23 runs (spin-polarised): from 13 s to 1.9 min (both of those: 16 atoms, 96 k-points, light settings) on 16 vCPUs, summing to 15 min.", "r²SCAN relaxation, 3 runs (16 atoms): from 17 s (40 k-points, 11 steps) to 99 s (288 k-points, spin-polarised, 5 steps) on 16 vCPUs (AMD EPYC), summing to 2.5 min.", "r²SCAN single point with band energies (16 atoms, 288 k-points, bands at 150 k-points, spin-polarised): 2.0 min on 16 vCPUs (Intel Xeon).", "r²SCAN single point with density of states (16 atoms, 54 k-points, 432-point k-mesh for the density of states, spin-polarised): 47 s on 16 vCPUs (AMD EPYC).", "r²SCAN+SOC single point with density of states (16 atoms, 54 k-points, 432-point k-mesh for the density of states): 64 s on 16 vCPUs (AMD EPYC).", "Together these used 6.0 vCPU-hours."]}}